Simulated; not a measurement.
{"formula": "LiHgGaCl4", "space_group": "C2/m", "property": "Bader charges", "method": {"name": "r²SCAN+rVV10, with Bader's analysis of the density", "program": "our DFT code", "known_error": "In our tests on over 100 crystals, our DFT code's and VASP's mean charges of an element differed by 0.01 e in the median, and by about 0.3 e at most, in perchlorates, where our DFT code's match a calculation with all the electrons."}, "notes": ["A Bader charge is not an oxidation state: in a salt it's usually smaller, and in an alloy it also counts how the atoms share the space.", "Our own script averages the atoms' charges, and gives any maximum of the density on a bond between two like atoms of a non-metal or metalloid to those atoms.", "The values leave out spin–orbit coupling.", "The remaining notes are on the crystal's structure and ground state.", "The gap of a halide in r²SCAN+rVV10 is typically 25 to 35% too narrow, by our tests."], "structure": {"cell": {"a": 12.496, "b": 7.193, "c": 8.806, "beta": 108.81}, "sites": [["Li", "4i", 0.231, 0, 0.2478], ["Hg", "4i", 0.4504, 0, 0.7757], ["Ga", "4i", 0.135, 0, 0.7572], ["Cl", "4i", 0.0317, 0, 0.2121], ["Cl", "4i", 0.2625, 0, 0.9951], ["Cl", "8j", 0.1543, 0.2428, 0.6181]], "relaxed_in": "r²SCAN+rVV10", "starting_structure": "a calculated one from the Alexandria database"}, "values": {"mean_charges_e": {"Li": 0.91, "Hg": 0.02, "Ga": 1.67, "Cl": -0.65}, "mean_basin_volumes_Å3": {"Li": 3.9, "Hg": 41.3, "Ga": 10.7, "Cl": 32.7}}, "ground_state": {"method": "r²SCAN+rVV10", "program": "our DFT code", "energy_above_hull_meV_per_atom": 98, "magnetic_order": "none"}, "run_times": {"this_property": ["Our DFT code, r²SCAN+rVV10 single point with Bader charges (14 atoms, 120 k-points): 22 s on 16 vCPUs (Intel Xeon)."]}}